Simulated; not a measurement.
{"series": "Core levels after adsorption of SiMe3(OMe) on the metals, nitrides and oxides that meet in selective deposition", "what_changes": "the surface", "about": "These values are gathered from the members' own records, and the series may have further members that aren't given here. A pair of members is compared in the methods that have both. The methods disagree on it if two put it in opposite orders, each by more than any stated margin, and it's otherwise too close to tell if one is within that margin. Signs are counted likewise. A percentage is null where the mean size is within the margin. Agreement between methods doesn't show that they're right.", "quantities": [{"quantity": "Si 2p3/2 binding energy from the Fermi level, in eV", "methods_and_checks": ["Plane-wave PAW DFT in VASP 6.6.1, as the difference of total energies with and without a core hole, corrected on a surface for the hole's periodic images. Each functional takes the same structure, which r²SCAN+rVV10 in our DFT code relaxed, mostly from a learned potential's proposal. Each element's binding energies are tied to one measured line, so the functionals' agreement on their size shows little, and it's their changes between members that test them. The runs have a frozen core, and on our test molecules r²SCAN's 2p shifts of Al, Si, P and S were on average 6 to 7% larger than all-electron PySCF's, by up to 0.6 eV, and some metals' were off by as large a share or more. A small shift whose initial- and final-state parts nearly cancel can be off by a larger one. A member with unlike atoms of an element gives the sort that its note names. Unless the quantity names an element, that atom can be of another element from one member to the next, as the one that binds comes first. Outside metals each face has its own zero, its vacuum level, so a change of binding energy between faces includes that of their potentials, and spectra wouldn't show it as it stands. Members can differ in their site and coverage, and their own records have the known errors."], "members": [{"member": "bare Cu(111)", "note": "2p3/2 of Si in SiMe3(OMe), bonded to O and 3 C; its own record has a doubt; its sort is unchecked against measurements. With a hole in every cell the work function is under 2 eV, so the species probably draws too many electrons.", "r²SCAN": 101.23, "RPBE": 101.22, "PBEsol": 101.07}, {"member": "bare Ru(0001)", "note": "2p3/2 of Si in SiMe3(OMe), bonded to O and 3 C; its own record has a doubt; its sort is unchecked against measurements. With a hole in every cell the work function is under 2 eV, so the species probably draws too many electrons.", "r²SCAN": 101.35, "RPBE": 101.28, "PBEsol": 101.16}, {"member": "Ru(0001), with a quarter layer of O in hcp hollows (2×2)", "note": "2p3/2 of Si in SiMe3(OMe) (which has no bond to the surface), bonded to O and 3 C; its own record has a doubt; its sort is unchecked against measurements. With a hole in every cell the work function is under 2 eV, so the species probably draws too many electrons.", "r²SCAN": 100.99, "RPBE": 100.98, "PBEsol": 100.88}, {"member": "bare Mo(110)", "note": "2p3/2 of Si in SiMe3(OMe), bonded to O and 3 C; its own record has a doubt; its sort is unchecked against measurements. With a hole in every cell the work function is under 2 eV, so the species probably draws too many electrons.", "r²SCAN": 101.77, "RPBE": 101.7, "PBEsol": 101.61}, {"member": "Mo(110), with half a layer of O in threefold hollows (2×1)", "note": "2p3/2 of Si in SiMe3(OMe), bonded to O and 3 C; its own record has a doubt; its sort is unchecked against measurements. With a hole in every cell the work function is under 2 eV, so the species probably draws too many electrons.", "r²SCAN": 101.37, "RPBE": 101.35, "PBEsol": 101.26}, {"member": "bare W(110)", "note": "2p3/2 of Si in SiMe3(OMe), bonded to O and 3 C; its own record has a doubt; its sort is unchecked against measurements. With a hole in every cell the work function is under 2 eV, so the species probably draws too many electrons.", "r²SCAN": 101.64, "RPBE": 101.61, "PBEsol": 101.54}, {"member": "bare TiN(100)", "note": "2p3/2 of Si in SiMe3(OMe), bonded to O and 3 C; its own record has a doubt; its sort is unchecked against measurements. With a hole in every cell the work function is under 2 eV, so the species probably draws too many electrons.", "r²SCAN": 102.92, "RPBE": 102.7, "PBEsol": 102.63}], "agreement": {"margin": 0.1, "all methods": {"on_each_member's_sign": {"agree": 7, "disagree": 0}, "on_each_pair's_order": {"agree": 18, "disagree": 0, "too_close_to_tell": 3}}, "RPBE against r²SCAN": {"on_each_member's_sign": {"agree": 7, "disagree": 0}, "on_each_pair's_order": {"agree": 18, "disagree": 0, "too_close_to_tell": 3}, "mean_difference": -0.0614, "mean_absolute_difference_as_percent_of_the_mean_size": 0.1, "mean_absolute_difference_in_changes_between_members_as_percent_of_their_mean_size": 11.2}, "PBEsol against r²SCAN": {"on_each_member's_sign": {"agree": 7, "disagree": 0}, "on_each_pair's_order": {"agree": 18, "disagree": 0, "too_close_to_tell": 3}, "mean_difference": -0.16, "mean_absolute_difference_as_percent_of_the_mean_size": 0.2, "mean_absolute_difference_in_changes_between_members_as_percent_of_their_mean_size": 10.9}}}, {"quantity": "shift from free SiMe3(OMe)'s Si bonded to O and 3 C, in eV", "methods_and_checks": ["Plane-wave PAW DFT in VASP 6.6.1, as the difference of total energies with and without a core hole, corrected on a surface for the hole's periodic images. Each functional takes the same structure, which r²SCAN+rVV10 in our DFT code relaxed, mostly from a learned potential's proposal. Each element's binding energies are tied to one measured line, so the functionals' agreement on their size shows little, and it's their changes between members that test them. The runs have a frozen core, and on our test molecules r²SCAN's 2p shifts of Al, Si, P and S were on average 6 to 7% larger than all-electron PySCF's, by up to 0.6 eV, and some metals' were off by as large a share or more. A small shift whose initial- and final-state parts nearly cancel can be off by a larger one. A member with unlike atoms of an element gives the sort that its note names. Unless the quantity names an element, that atom can be of another element from one member to the next, as the one that binds comes first. Outside metals each face has its own zero, its vacuum level, so a change of binding energy between faces includes that of their potentials, and spectra wouldn't show it as it stands. Members can differ in their site and coverage, and their own records have the known errors."], "members": [{"member": "bare Cu(111)", "note": "2p3/2 of Si in SiMe3(OMe), bonded to O and 3 C; counted from free SiMe3(OMe)'s Si bonded to O and 3 C; its own record has a doubt; its sort is unchecked against measurements. With a hole in every cell the work function is under 2 eV, so the species probably draws too many electrons.", "r²SCAN": -0.24, "RPBE": -0.4, "PBEsol": -0.31}, {"member": "bare Ru(0001)", "note": "2p3/2 of Si in SiMe3(OMe), bonded to O and 3 C; counted from free SiMe3(OMe)'s Si bonded to O and 3 C; its own record has a doubt; its sort is unchecked against measurements. With a hole in every cell the work function is under 2 eV, so the species probably draws too many electrons.", "r²SCAN": 0.09, "RPBE": -0.08, "PBEsol": 0.03}, {"member": "Ru(0001), with a quarter layer of O in hcp hollows (2×2)", "note": "2p3/2 of Si in SiMe3(OMe) (which has no bond to the surface), bonded to O and 3 C; counted from free SiMe3(OMe)'s Si bonded to O and 3 C; its own record has a doubt; its sort is unchecked against measurements. With a hole in every cell the work function is under 2 eV, so the species probably draws too many electrons.", "r²SCAN": -0.11, "RPBE": -0.22, "PBEsol": -0.12}, {"member": "bare Mo(110)", "note": "2p3/2 of Si in SiMe3(OMe), bonded to O and 3 C; counted from free SiMe3(OMe)'s Si bonded to O and 3 C; its own record has a doubt; its sort is unchecked against measurements. With a hole in every cell the work function is under 2 eV, so the species probably draws too many electrons.", "r²SCAN": 0.09, "RPBE": -0.08, "PBEsol": 0.04}, {"member": "Mo(110), with half a layer of O in threefold hollows (2×1)", "note": "2p3/2 of Si in SiMe3(OMe), bonded to O and 3 C; counted from free SiMe3(OMe)'s Si bonded to O and 3 C; its own record has a doubt; its sort is unchecked against measurements. With a hole in every cell the work function is under 2 eV, so the species probably draws too many electrons.", "r²SCAN": 0.15, "RPBE": 0.03, "PBEsol": 0.11}, {"member": "bare W(110)", "note": "2p3/2 of Si in SiMe3(OMe), bonded to O and 3 C; counted from free SiMe3(OMe)'s Si bonded to O and 3 C; its own record has a doubt; its sort is unchecked against measurements. With a hole in every cell the work function is under 2 eV, so the species probably draws too many electrons.", "r²SCAN": 0.24, "RPBE": 0.06, "PBEsol": 0.15}, {"member": "bare TiN(100)", "note": "2p3/2 of Si in SiMe3(OMe), bonded to O and 3 C; counted from free SiMe3(OMe)'s Si bonded to O and 3 C; its own record has a doubt; its sort is unchecked against measurements. With a hole in every cell the work function is under 2 eV, so the species probably draws too many electrons.", "r²SCAN": -0.69, "RPBE": -0.9, "PBEsol": -0.77}, {"member": "hydroxylated α-Al₂O₃(0001), with 15.3 bridging OH per nm²", "note": "2p3/2 of Si in SiMe3(OMe) (which has no bond to the surface), bonded to O and 3 C; counted from free SiMe3(OMe)'s Si bonded to O and 3 C; its sort is unchecked against measurements", "r²SCAN": -0.55, "HSE06": -0.55, "PBEsol": -0.58}, {"member": "hydroxylated monoclinic HfO₂(-111), with 2.3 terminal OH and 2.3 bridging OH per nm²", "note": "2p3/2 of Si in SiMe3(OMe), bonded to O and 3 C; counted from free SiMe3(OMe)'s Si bonded to O and 3 C; its sort is unchecked against measurements", "r²SCAN": 0.24, "HSE06": 0.26, "PBEsol": 0.17}, {"member": "amorphous SiO₂ with 4.1 OH per nm²", "note": "2p3/2 of Si in SiMe3(OMe) (which has no bond to the surface), bonded to O and 3 C; counted from free SiMe3(OMe)'s Si bonded to O and 3 C; its sort is unchecked against measurements", "r²SCAN": -0.2, "HSE06": -0.21, "PBEsol": -0.25}, {"member": "α-cristobalite SiO₂(101) with 4.9 single silanols per nm²", "note": "2p3/2 of Si in SiMe3(OMe) (which has no bond to the surface), bonded to O and 3 C; counted from free SiMe3(OMe)'s Si bonded to O and 3 C; its sort is unchecked against measurements", "r²SCAN": 0.18, "HSE06": 0.17, "PBEsol": 0.13}], "agreement": {"margin": 0.1, "all methods": {"on_each_member's_sign": {"agree": 7, "disagree": 0, "too_close_to_tell": 4}, "on_each_pair's_order": {"agree": 42, "disagree": 0, "too_close_to_tell": 13}}, "PBEsol against r²SCAN": {"on_each_member's_sign": {"agree": 9, "disagree": 0, "too_close_to_tell": 2}, "on_each_pair's_order": {"agree": 42, "disagree": 0, "too_close_to_tell": 13}, "mean_difference": -0.0545, "mean_absolute_difference_as_percent_of_the_mean_size": 21.6, "mean_absolute_difference_in_changes_between_members_as_percent_of_their_mean_size": 7.4}, "RPBE against r²SCAN": {"on_each_member's_sign": {"agree": 3, "disagree": 0, "too_close_to_tell": 4}, "on_each_pair's_order": {"agree": 17, "disagree": 0, "too_close_to_tell": 4}, "mean_difference": -0.16, "mean_absolute_difference_as_percent_of_the_mean_size": 69.6, "mean_absolute_difference_in_changes_between_members_as_percent_of_their_mean_size": 11.4}, "HSE06 against r²SCAN": {"on_each_member's_sign": {"agree": 4, "disagree": 0}, "on_each_pair's_order": {"agree": 5, "disagree": 0, "too_close_to_tell": 1}, "mean_difference": 0.0, "mean_absolute_difference_as_percent_of_the_mean_size": 3.4, "mean_absolute_difference_in_changes_between_members_as_percent_of_their_mean_size": 3.6}}}, {"quantity": "O 1s binding energy from the Fermi level, in eV", "methods_and_checks": ["Plane-wave PAW DFT in VASP 6.6.1, as the difference of total energies with and without a core hole, corrected on a surface for the hole's periodic images. Each functional takes the same structure, which r²SCAN+rVV10 in our DFT code relaxed, mostly from a learned potential's proposal. Each element's binding energies are tied to one measured line, so the functionals' agreement on their size shows little, and it's their changes between members that test them. The runs have a frozen core, and on our test molecules r²SCAN's 2p shifts of Al, Si, P and S were on average 6 to 7% larger than all-electron PySCF's, by up to 0.6 eV, and some metals' were off by as large a share or more. A small shift whose initial- and final-state parts nearly cancel can be off by a larger one. A member with unlike atoms of an element gives the sort that its note names. Unless the quantity names an element, that atom can be of another element from one member to the next, as the one that binds comes first. Outside metals each face has its own zero, its vacuum level, so a change of binding energy between faces includes that of their potentials, and spectra wouldn't show it as it stands. Members can differ in their site and coverage, and their own records have the known errors."], "members": [{"member": "bare Cu(111)", "note": "1s of O in SiMe3(OMe), bonded to C and Si, and to Cu of the surface; its sort is unchecked against measurements", "r²SCAN": 532.25, "RPBE": 532.22, "PBEsol": 532.23}, {"member": "bare Ru(0001)", "note": "1s of O in SiMe3(OMe), bonded to C and Si, and to Ru of the surface; its sort is unchecked against measurements", "r²SCAN": 532.56, "RPBE": 532.48, "PBEsol": 532.53}, {"member": "Ru(0001), with a quarter layer of O in hcp hollows (2×2)", "note": "1s of O in SiMe3(OMe) (which has no bond to the surface), bonded to C and Si; its sort is unchecked against measurements", "r²SCAN": 531.96, "RPBE": 531.94, "PBEsol": 531.98}, {"member": "bare Mo(110)", "note": "1s of O in SiMe3(OMe), bonded to C and Si, and to Mo of the surface; its sort is unchecked against measurements", "r²SCAN": 533.07, "RPBE": 532.98, "PBEsol": 533.06}, {"member": "Mo(110), with half a layer of O in threefold hollows (2×1)", "note": "1s of O in SiMe3(OMe), bonded to C and Si, and to Mo of the surface; its sort is unchecked against measurements", "r²SCAN": 532.6, "RPBE": 532.54, "PBEsol": 532.61}, {"member": "bare W(110)", "note": "1s of O in SiMe3(OMe), bonded to C and Si, and to W of the surface; its sort is unchecked against measurements", "r²SCAN": 532.99, "RPBE": 532.95, "PBEsol": 533.04}, {"member": "bare TiN(100)", "note": "1s of O in SiMe3(OMe), bonded to C and Si, and to Ti of the surface; its own record has a doubt; its sort is unchecked against measurements. With a hole in every cell the work function is under 2 eV, so the species probably draws too many electrons.", "r²SCAN": 534.13, "RPBE": 533.91, "PBEsol": 533.98}], "agreement": {"margin": 0.1, "all methods": {"on_each_member's_sign": {"agree": 7, "disagree": 0}, "on_each_pair's_order": {"agree": 19, "disagree": 0, "too_close_to_tell": 2}}, "RPBE against r²SCAN": {"on_each_member's_sign": {"agree": 7, "disagree": 0}, "on_each_pair's_order": {"agree": 19, "disagree": 0, "too_close_to_tell": 2}, "mean_difference": -0.0771, "mean_absolute_difference_as_percent_of_the_mean_size": 0.0, "mean_absolute_difference_in_changes_between_members_as_percent_of_their_mean_size": 8.9}, "PBEsol against r²SCAN": {"on_each_member's_sign": {"agree": 7, "disagree": 0}, "on_each_pair's_order": {"agree": 19, "disagree": 0, "too_close_to_tell": 2}, "mean_difference": -0.0186, "mean_absolute_difference_as_percent_of_the_mean_size": 0.0, "mean_absolute_difference_in_changes_between_members_as_percent_of_their_mean_size": 8.5}}}, {"quantity": "shift from free SiMe3(OMe)'s O bonded to C and Si, in eV", "methods_and_checks": ["Plane-wave PAW DFT in VASP 6.6.1, as the difference of total energies with and without a core hole, corrected on a surface for the hole's periodic images. Each functional takes the same structure, which r²SCAN+rVV10 in our DFT code relaxed, mostly from a learned potential's proposal. Each element's binding energies are tied to one measured line, so the functionals' agreement on their size shows little, and it's their changes between members that test them. The runs have a frozen core, and on our test molecules r²SCAN's 2p shifts of Al, Si, P and S were on average 6 to 7% larger than all-electron PySCF's, by up to 0.6 eV, and some metals' were off by as large a share or more. A small shift whose initial- and final-state parts nearly cancel can be off by a larger one. A member with unlike atoms of an element gives the sort that its note names. Unless the quantity names an element, that atom can be of another element from one member to the next, as the one that binds comes first. Outside metals each face has its own zero, its vacuum level, so a change of binding energy between faces includes that of their potentials, and spectra wouldn't show it as it stands. Members can differ in their site and coverage, and their own records have the known errors."], "members": [{"member": "bare Cu(111)", "note": "1s of O in SiMe3(OMe), bonded to C and Si, and to Cu of the surface; counted from free SiMe3(OMe)'s O bonded to C and Si; its sort is unchecked against measurements", "r²SCAN": -0.48, "RPBE": -0.67, "PBEsol": -0.53}, {"member": "bare Ru(0001)", "note": "1s of O in SiMe3(OMe), bonded to C and Si, and to Ru of the surface; counted from free SiMe3(OMe)'s O bonded to C and Si; its sort is unchecked against measurements", "r²SCAN": 0.03, "RPBE": -0.15, "PBEsol": 0.03}, {"member": "Ru(0001), with a quarter layer of O in hcp hollows (2×2)", "note": "1s of O in SiMe3(OMe) (which has no bond to the surface), bonded to C and Si; counted from free SiMe3(OMe)'s O bonded to C and Si; its sort is unchecked against measurements", "r²SCAN": -0.41, "RPBE": -0.53, "PBEsol": -0.4}, {"member": "bare Mo(110)", "note": "1s of O in SiMe3(OMe), bonded to C and Si, and to Mo of the surface; counted from free SiMe3(OMe)'s O bonded to C and Si; its sort is unchecked against measurements", "r²SCAN": 0.12, "RPBE": -0.07, "PBEsol": 0.12}, {"member": "Mo(110), with half a layer of O in threefold hollows (2×1)", "note": "1s of O in SiMe3(OMe), bonded to C and Si, and to Mo of the surface; counted from free SiMe3(OMe)'s O bonded to C and Si; its sort is unchecked against measurements", "r²SCAN": 0.11, "RPBE": -0.06, "PBEsol": 0.09}, {"member": "bare W(110)", "note": "1s of O in SiMe3(OMe), bonded to C and Si, and to W of the surface; counted from free SiMe3(OMe)'s O bonded to C and Si; its sort is unchecked against measurements", "r²SCAN": 0.33, "RPBE": 0.14, "PBEsol": 0.28}, {"member": "bare TiN(100)", "note": "1s of O in SiMe3(OMe), bonded to C and Si, and to Ti of the surface; counted from free SiMe3(OMe)'s O bonded to C and Si; its own record has a doubt; its sort is unchecked against measurements. With a hole in every cell the work function is under 2 eV, so the species probably draws too many electrons.", "r²SCAN": -0.74, "RPBE": -0.95, "PBEsol": -0.79}, {"member": "hydroxylated α-Al₂O₃(0001), with 15.3 bridging OH per nm²", "note": "1s of O in SiMe3(OMe) (which has no bond to the surface), bonded to C and Si; counted from free SiMe3(OMe)'s O bonded to C and Si; its sort is unchecked against measurements", "r²SCAN": -0.57, "HSE06": -0.59, "PBEsol": -0.59}, {"member": "hydroxylated monoclinic HfO₂(-111), with 2.3 terminal OH and 2.3 bridging OH per nm²", "note": "1s of O in SiMe3(OMe), bonded to C and Si, and to Hf of the surface; counted from free SiMe3(OMe)'s O bonded to C and Si; its sort is unchecked against measurements", "r²SCAN": 0.55, "HSE06": 0.56, "PBEsol": 0.47}, {"member": "amorphous SiO₂ with 4.1 OH per nm²", "note": "1s of O in SiMe3(OMe) (which has no bond to the surface), bonded to C and Si; counted from free SiMe3(OMe)'s O bonded to C and Si; its sort is unchecked against measurements", "r²SCAN": 0.12, "HSE06": 0.1, "PBEsol": 0.06}, {"member": "α-cristobalite SiO₂(101) with 4.9 single silanols per nm²", "note": "1s of O in SiMe3(OMe) (which has no bond to the surface), bonded to C and Si; counted from free SiMe3(OMe)'s O bonded to C and Si; its sort is unchecked against measurements", "r²SCAN": 0.45, "HSE06": 0.44, "PBEsol": 0.42}], "agreement": {"margin": 0.1, "all methods": {"on_each_member's_sign": {"agree": 7, "disagree": 0, "too_close_to_tell": 4}, "on_each_pair's_order": {"agree": 46, "disagree": 0, "too_close_to_tell": 9}}, "PBEsol against r²SCAN": {"on_each_member's_sign": {"agree": 8, "disagree": 0, "too_close_to_tell": 3}, "on_each_pair's_order": {"agree": 46, "disagree": 0, "too_close_to_tell": 9}, "mean_difference": -0.0318, "mean_absolute_difference_as_percent_of_the_mean_size": 9.5, "mean_absolute_difference_in_changes_between_members_as_percent_of_their_mean_size": 6.6}, "RPBE against r²SCAN": {"on_each_member's_sign": {"agree": 4, "disagree": 0, "too_close_to_tell": 3}, "on_each_pair's_order": {"agree": 17, "disagree": 0, "too_close_to_tell": 4}, "mean_difference": -0.179, "mean_absolute_difference_as_percent_of_the_mean_size": 56.3, "mean_absolute_difference_in_changes_between_members_as_percent_of_their_mean_size": 6.5}, "HSE06 against r²SCAN": {"on_each_member's_sign": {"agree": 3, "disagree": 0, "too_close_to_tell": 1}, "on_each_pair's_order": {"agree": 5, "disagree": 0, "too_close_to_tell": 1}, "mean_difference": -0.01, "mean_absolute_difference_as_percent_of_the_mean_size": 3.6, "mean_absolute_difference_in_changes_between_members_as_percent_of_their_mean_size": 2.7}}}, {"quantity": "C 1s binding energy from the Fermi level, in eV", "methods_and_checks": ["Plane-wave PAW DFT in VASP 6.6.1, as the difference of total energies with and without a core hole, corrected on a surface for the hole's periodic images. Each functional takes the same structure, which r²SCAN+rVV10 in our DFT code relaxed, mostly from a learned potential's proposal. Each element's binding energies are tied to one measured line, so the functionals' agreement on their size shows little, and it's their changes between members that test them. The runs have a frozen core, and on our test molecules r²SCAN's 2p shifts of Al, Si, P and S were on average 6 to 7% larger than all-electron PySCF's, by up to 0.6 eV, and some metals' were off by as large a share or more. A small shift whose initial- and final-state parts nearly cancel can be off by a larger one. A member with unlike atoms of an element gives the sort that its note names. Unless the quantity names an element, that atom can be of another element from one member to the next, as the one that binds comes first. Outside metals each face has its own zero, its vacuum level, so a change of binding energy between faces includes that of their potentials, and spectra wouldn't show it as it stands. Members can differ in their site and coverage, and their own records have the known errors."], "members": [{"member": "bare Cu(111)", "note": "1s of C in SiMe3(OMe), bonded to 3 H and O; its sort is unchecked against measurements", "r²SCAN": 286.19, "RPBE": 286.14, "PBEsol": 286.0}, {"member": "bare Ru(0001)", "note": "1s of C in SiMe3(OMe), bonded to 3 H and Si; its own record has a doubt; its sort is unchecked against measurements. With a hole in every cell the work function is under 2 eV, so the species probably draws too many electrons.", "r²SCAN": 285.16, "RPBE": 285.09, "PBEsol": 285.01}, {"member": "Ru(0001), with a quarter layer of O in hcp hollows (2×2)", "note": "1s of C in SiMe3(OMe) (which has no bond to the surface), bonded to 3 H and Si; the mean of 2 at 284.50 and 1 at 283.82 in r²SCAN; its own record has a doubt; its sort is unchecked against measurements. With a hole in every cell the work function is under 2 eV, so the species probably draws too many electrons.", "r²SCAN": 284.28, "RPBE": 284.36, "PBEsol": 284.25}, {"member": "bare Mo(110)", "note": "1s of C in SiMe3(OMe), bonded to 3 H and O; its sort is unchecked against measurements", "r²SCAN": 286.57, "RPBE": 286.47, "PBEsol": 286.4}, {"member": "Mo(110), with half a layer of O in threefold hollows (2×1)", "note": "1s of C in SiMe3(OMe), bonded to 3 H and O; its sort is unchecked against measurements", "r²SCAN": 286.18, "RPBE": 286.12, "PBEsol": 286.04}, {"member": "bare W(110)", "note": "1s of C in SiMe3(OMe), bonded to 3 H and O; its sort is unchecked against measurements", "r²SCAN": 286.42, "RPBE": 286.34, "PBEsol": 286.28}, {"member": "bare TiN(100)", "note": "1s of C in SiMe3(OMe), bonded to 3 H and Si; its own record has a doubt; its sort is unchecked against measurements. With a hole in every cell the work function is under 2 eV, so the species probably draws too many electrons.", "r²SCAN": 285.75, "RPBE": 285.63, "PBEsol": 285.59}]}, {"quantity": "shift from free SiMe3(OMe)'s C bonded to 3 H and O, in eV", "methods_and_checks": ["Plane-wave PAW DFT in VASP 6.6.1, as the difference of total energies with and without a core hole, corrected on a surface for the hole's periodic images. Each functional takes the same structure, which r²SCAN+rVV10 in our DFT code relaxed, mostly from a learned potential's proposal. Each element's binding energies are tied to one measured line, so the functionals' agreement on their size shows little, and it's their changes between members that test them. The runs have a frozen core, and on our test molecules r²SCAN's 2p shifts of Al, Si, P and S were on average 6 to 7% larger than all-electron PySCF's, by up to 0.6 eV, and some metals' were off by as large a share or more. A small shift whose initial- and final-state parts nearly cancel can be off by a larger one. A member with unlike atoms of an element gives the sort that its note names. Unless the quantity names an element, that atom can be of another element from one member to the next, as the one that binds comes first. Outside metals each face has its own zero, its vacuum level, so a change of binding energy between faces includes that of their potentials, and spectra wouldn't show it as it stands. Members can differ in their site and coverage, and their own records have the known errors."], "members": [{"member": "bare Cu(111)", "note": "1s of C in SiMe3(OMe), bonded to 3 H and O; counted from free SiMe3(OMe)'s C bonded to 3 H and O; its sort is unchecked against measurements", "r²SCAN": -1.1, "RPBE": -1.28, "PBEsol": -1.15}, {"member": "bare Ru(0001)", "note": "1s of C in SiMe3(OMe), bonded to 3 H and O; counted from free SiMe3(OMe)'s C bonded to 3 H and O; its sort is unchecked against measurements", "r²SCAN": -0.94, "RPBE": -1.1, "PBEsol": -0.96}, {"member": "Ru(0001), with a quarter layer of O in hcp hollows (2×2)", "note": "1s of C in SiMe3(OMe) (which has no bond to the surface), bonded to 3 H and O; counted from free SiMe3(OMe)'s C bonded to 3 H and O; its sort is unchecked against measurements", "r²SCAN": -0.79, "RPBE": -0.92, "PBEsol": -0.82}, {"member": "bare Mo(110)", "note": "1s of C in SiMe3(OMe), bonded to 3 H and O; counted from free SiMe3(OMe)'s C bonded to 3 H and O; its sort is unchecked against measurements", "r²SCAN": -0.94, "RPBE": -1.11, "PBEsol": -0.94}, {"member": "Mo(110), with half a layer of O in threefold hollows (2×1)", "note": "1s of C in SiMe3(OMe), bonded to 3 H and O; counted from free SiMe3(OMe)'s C bonded to 3 H and O; its sort is unchecked against measurements", "r²SCAN": -0.86, "RPBE": -1.0, "PBEsol": -0.88}, {"member": "bare W(110)", "note": "1s of C in SiMe3(OMe), bonded to 3 H and O; counted from free SiMe3(OMe)'s C bonded to 3 H and O; its sort is unchecked against measurements", "r²SCAN": -0.8, "RPBE": -1.0, "PBEsol": -0.87}, {"member": "bare TiN(100)", "note": "1s of C in SiMe3(OMe), bonded to 3 H and O; counted from free SiMe3(OMe)'s C bonded to 3 H and O; its own record has a doubt; its sort is unchecked against measurements. With a hole in every cell the work function is under 2 eV, so the species probably draws too many electrons.", "r²SCAN": -1.64, "RPBE": -1.8, "PBEsol": -1.64}, {"member": "hydroxylated α-Al₂O₃(0001), with 15.3 bridging OH per nm²", "note": "1s of C in SiMe3(OMe) (which has no bond to the surface), bonded to 3 H and O; counted from free SiMe3(OMe)'s C bonded to 3 H and O; its sort is unchecked against measurements", "r²SCAN": -0.96, "HSE06": -0.96, "PBEsol": -1.0}, {"member": "hydroxylated monoclinic HfO₂(-111), with 2.3 terminal OH and 2.3 bridging OH per nm²", "note": "1s of C in SiMe3(OMe), bonded to 3 H and O; counted from free SiMe3(OMe)'s C bonded to 3 H and O; its sort is unchecked against measurements", "r²SCAN": -0.3, "HSE06": -0.27, "PBEsol": -0.36}, {"member": "amorphous SiO₂ with 4.1 OH per nm²", "note": "1s of C in SiMe3(OMe) (which has no bond to the surface), bonded to 3 H and O; counted from free SiMe3(OMe)'s C bonded to 3 H and O; its sort is unchecked against measurements", "r²SCAN": -0.39, "HSE06": -0.39, "PBEsol": -0.45}, {"member": "α-cristobalite SiO₂(101) with 4.9 single silanols per nm²", "note": "1s of C in SiMe3(OMe) (which has no bond to the surface), bonded to 3 H and O; counted from free SiMe3(OMe)'s C bonded to 3 H and O; its sort is unchecked against measurements", "r²SCAN": -0.07, "HSE06": -0.06, "PBEsol": -0.11}], "agreement": {"margin": 0.1, "all methods": {"on_each_member's_sign": {"agree": 10, "disagree": 0, "too_close_to_tell": 1}, "on_each_pair's_order": {"agree": 43, "disagree": 0, "too_close_to_tell": 12}}, "PBEsol against r²SCAN": {"on_each_member's_sign": {"agree": 10, "disagree": 0, "too_close_to_tell": 1}, "on_each_pair's_order": {"agree": 43, "disagree": 0, "too_close_to_tell": 12}, "mean_difference": -0.0355, "mean_absolute_difference_as_percent_of_the_mean_size": 4.4, "mean_absolute_difference_in_changes_between_members_as_percent_of_their_mean_size": 5.9}, "RPBE against r²SCAN": {"on_each_member's_sign": {"agree": 7, "disagree": 0}, "on_each_pair's_order": {"agree": 14, "disagree": 0, "too_close_to_tell": 7}, "mean_difference": -0.163, "mean_absolute_difference_as_percent_of_the_mean_size": 16.1, "mean_absolute_difference_in_changes_between_members_as_percent_of_their_mean_size": 9.3}, "HSE06 against r²SCAN": {"on_each_member's_sign": {"agree": 3, "disagree": 0, "too_close_to_tell": 1}, "on_each_pair's_order": {"agree": 5, "disagree": 0, "too_close_to_tell": 1}, "mean_difference": 0.01, "mean_absolute_difference_as_percent_of_the_mean_size": 2.3, "mean_absolute_difference_in_changes_between_members_as_percent_of_their_mean_size": 3.6}}}, {"quantity": "shift from free SiMe3(OMe)'s C bonded to 3 H and Si, in eV", "methods_and_checks": ["Plane-wave PAW DFT in VASP 6.6.1, as the difference of total energies with and without a core hole, corrected on a surface for the hole's periodic images. Each functional takes the same structure, which r²SCAN+rVV10 in our DFT code relaxed, mostly from a learned potential's proposal. Each element's binding energies are tied to one measured line, so the functionals' agreement on their size shows little, and it's their changes between members that test them. The runs have a frozen core, and on our test molecules r²SCAN's 2p shifts of Al, Si, P and S were on average 6 to 7% larger than all-electron PySCF's, by up to 0.6 eV, and some metals' were off by as large a share or more. A small shift whose initial- and final-state parts nearly cancel can be off by a larger one. A member with unlike atoms of an element gives the sort that its note names. Unless the quantity names an element, that atom can be of another element from one member to the next, as the one that binds comes first. Outside metals each face has its own zero, its vacuum level, so a change of binding energy between faces includes that of their potentials, and spectra wouldn't show it as it stands. Members can differ in their site and coverage, and their own records have the known errors."], "members": [{"member": "bare Cu(111)", "note": "1s of C in SiMe3(OMe), bonded to 3 H and Si; counted from free SiMe3(OMe)'s C bonded to 3 H and Si; its own record has a doubt; its sort is unchecked against measurements. With a hole in every cell the work function is under 2 eV, so the species probably draws too many electrons.", "r²SCAN": -0.92, "RPBE": -1.07, "PBEsol": -0.96}, {"member": "bare Ru(0001)", "note": "1s of C in SiMe3(OMe), bonded to 3 H and Si; counted from free SiMe3(OMe)'s C bonded to 3 H and Si; its own record has a doubt; its sort is unchecked against measurements. With a hole in every cell the work function is under 2 eV, so the species probably draws too many electrons.", "r²SCAN": 0.4, "RPBE": 0.18, "PBEsol": 0.32}, {"member": "Ru(0001), with a quarter layer of O in hcp hollows (2×2)", "note": "1s of C in SiMe3(OMe) (which has no bond to the surface), bonded to 3 H and Si; the mean of 2 at -0.08 and 1 at -0.80 in r²SCAN; counted from free SiMe3(OMe)'s C bonded to 3 H and Si; its own record has a doubt; its sort is unchecked against measurements. With a hole in every cell the work function is under 2 eV, so the species probably draws too many electrons.", "r²SCAN": -0.32, "RPBE": -0.39, "PBEsol": -0.32}, {"member": "bare Mo(110)", "note": "1s of C in SiMe3(OMe), bonded to 3 H and Si; counted from free SiMe3(OMe)'s C bonded to 3 H and Si; its own record has a doubt; its sort is unchecked against measurements. With a hole in every cell the work function is under 2 eV, so the species probably draws too many electrons.", "r²SCAN": 0.24, "RPBE": 0.01, "PBEsol": 0.19}, {"member": "Mo(110), with half a layer of O in threefold hollows (2×1)", "note": "1s of C in SiMe3(OMe), bonded to 3 H and Si; counted from free SiMe3(OMe)'s C bonded to 3 H and Si; its sort is unchecked against measurements", "r²SCAN": -0.58, "RPBE": -0.67, "PBEsol": -0.59}, {"member": "bare W(110)", "note": "1s of C in SiMe3(OMe), bonded to 3 H and Si; counted from free SiMe3(OMe)'s C bonded to 3 H and Si; its own record has a doubt; its sort is unchecked against measurements. With a hole in every cell the work function is under 2 eV, so the species probably draws too many electrons.", "r²SCAN": 0.39, "RPBE": 0.16, "PBEsol": 0.28}, {"member": "bare TiN(100)", "note": "1s of C in SiMe3(OMe), bonded to 3 H and Si; counted from free SiMe3(OMe)'s C bonded to 3 H and Si; its own record has a doubt; its sort is unchecked against measurements. With a hole in every cell the work function is under 2 eV, so the species probably draws too many electrons.", "r²SCAN": -1.35, "RPBE": -1.52, "PBEsol": -1.37}, {"member": "hydroxylated α-Al₂O₃(0001), with 15.3 bridging OH per nm²", "note": "1s of C in SiMe3(OMe) (which has no bond to the surface), bonded to 3 H and Si; counted from free SiMe3(OMe)'s C bonded to 3 H and Si; its sort is unchecked against measurements", "r²SCAN": -0.8, "HSE06": -0.8, "PBEsol": -0.83}, {"member": "hydroxylated monoclinic HfO₂(-111), with 2.3 terminal OH and 2.3 bridging OH per nm²", "note": "1s of C in SiMe3(OMe), bonded to 3 H and Si; counted from free SiMe3(OMe)'s C bonded to 3 H and Si; its sort is unchecked against measurements", "r²SCAN": 0.05, "HSE06": 0.07, "PBEsol": 0.01}, {"member": "amorphous SiO₂ with 4.1 OH per nm²", "note": "1s of C in SiMe3(OMe) (which has no bond to the surface), bonded to 3 H and Si; counted from free SiMe3(OMe)'s C bonded to 3 H and Si; its sort is unchecked against measurements", "r²SCAN": -0.4, "HSE06": -0.4, "PBEsol": -0.44}, {"member": "α-cristobalite SiO₂(101) with 4.9 single silanols per nm²", "note": "1s of C in SiMe3(OMe) (which has no bond to the surface), bonded to 3 H and Si; counted from free SiMe3(OMe)'s C bonded to 3 H and Si; its sort is unchecked against measurements", "r²SCAN": -0.03, "HSE06": -0.04, "PBEsol": -0.08}], "agreement": {"margin": 0.1, "all methods": {"on_each_member's_sign": {"agree": 8, "disagree": 0, "too_close_to_tell": 3}, "on_each_pair's_order": {"agree": 51, "disagree": 0, "too_close_to_tell": 4}}, "PBEsol against r²SCAN": {"on_each_member's_sign": {"agree": 9, "disagree": 0, "too_close_to_tell": 2}, "on_each_pair's_order": {"agree": 51, "disagree": 0, "too_close_to_tell": 4}, "mean_difference": -0.0427, "mean_absolute_difference_as_percent_of_the_mean_size": 8.6, "mean_absolute_difference_in_changes_between_members_as_percent_of_their_mean_size": 5.1}, "RPBE against r²SCAN": {"on_each_member's_sign": {"agree": 6, "disagree": 0, "too_close_to_tell": 1}, "on_each_pair's_order": {"agree": 20, "disagree": 0, "too_close_to_tell": 1}, "mean_difference": -0.166, "mean_absolute_difference_as_percent_of_the_mean_size": 27.6, "mean_absolute_difference_in_changes_between_members_as_percent_of_their_mean_size": 9.6}, "HSE06 against r²SCAN": {"on_each_member's_sign": {"agree": 2, "disagree": 0, "too_close_to_tell": 2}, "on_each_pair's_order": {"agree": 5, "disagree": 0, "too_close_to_tell": 1}, "mean_difference": 0.0025, "mean_absolute_difference_as_percent_of_the_mean_size": 2.3, "mean_absolute_difference_in_changes_between_members_as_percent_of_their_mean_size": 3.1}}}, {"quantity": "shift from the substrate's own line, of a surface atom that the species has changed, in eV", "methods_and_checks": ["Plane-wave PAW DFT in VASP 6.6.1, as the difference of total energies with and without a core hole, corrected on a surface for the hole's periodic images. Each functional takes the same structure, which r²SCAN+rVV10 in our DFT code relaxed, mostly from a learned potential's proposal. Each element's binding energies are tied to one measured line, so the functionals' agreement on their size shows little, and it's their changes between members that test them. The runs have a frozen core, and on our test molecules r²SCAN's 2p shifts of Al, Si, P and S were on average 6 to 7% larger than all-electron PySCF's, by up to 0.6 eV, and some metals' were off by as large a share or more. A small shift whose initial- and final-state parts nearly cancel can be off by a larger one. A member with unlike atoms of an element gives the sort that its note names. Unless the quantity names an element, that atom can be of another element from one member to the next, as the one that binds comes first. Outside metals each face has its own zero, its vacuum level, so a change of binding energy between faces includes that of their potentials, and spectra wouldn't show it as it stands. Members can differ in their site and coverage, and their own records have the known errors."], "members": [{"member": "bare Cu(111)", "note": "2p3/2 of surface Cu bonded to 9 Cu, and to O of the species; its sort is unchecked against measurements", "r²SCAN": -0.39, "RPBE": -0.4, "PBEsol": -0.42}, {"member": "bare Ru(0001)", "note": "3d5/2 of surface Ru bonded to 9 Ru, and to O of the species; its sort is unchecked against measurements", "r²SCAN": -0.23, "RPBE": -0.24, "PBEsol": -0.2}, {"member": "bare Mo(110)", "note": "3d5/2 of surface Mo bonded to 10 Mo, and to O of the species; its sort is unchecked against measurements", "r²SCAN": -0.03, "RPBE": -0.06, "PBEsol": -0.04}, {"member": "Mo(110), with half a layer of O in threefold hollows (2×1)", "note": "3d5/2 of surface Mo bonded to O and 10 Mo, and to O of the species; its sort is unchecked against measurements", "r²SCAN": 0.3, "RPBE": 0.24, "PBEsol": 0.25}, {"member": "bare W(110)", "note": "4f7/2 of surface W bonded to 10 W, and to O of the species; its sort is unchecked against measurements", "r²SCAN": 0.0, "RPBE": 0.0, "PBEsol": 0.01}, {"member": "bare TiN(100)", "note": "2p3/2 of surface Ti bonded to 5 N, and to O of the species; its sort is unchecked against measurements", "r²SCAN": 0.18, "RPBE": 0.15, "PBEsol": 0.16}, {"member": "hydroxylated monoclinic HfO₂(-111), with 2.3 terminal OH and 2.3 bridging OH per nm²", "note": "4f7/2 of surface Hf bonded to 6 O, and to O of the species; its sort is unchecked against measurements", "r²SCAN": 0.28, "HSE06": 0.31, "PBEsol": 0.25}], "agreement": {"margin": 0.1, "all methods": {"on_each_member's_sign": {"agree": 5, "disagree": 0, "too_close_to_tell": 2}, "on_each_pair's_order": {"agree": 17, "disagree": 0, "too_close_to_tell": 4}}, "PBEsol against r²SCAN": {"on_each_member's_sign": {"agree": 5, "disagree": 0, "too_close_to_tell": 2}, "on_each_pair's_order": {"agree": 17, "disagree": 0, "too_close_to_tell": 4}, "mean_difference": -0.0143, "mean_absolute_difference_as_percent_of_the_mean_size": 12.8, "mean_absolute_difference_in_changes_between_members_as_percent_of_their_mean_size": 10.3}, "RPBE against r²SCAN": {"on_each_member's_sign": {"agree": 4, "disagree": 0, "too_close_to_tell": 2}, "on_each_pair's_order": {"agree": 13, "disagree": 0, "too_close_to_tell": 2}, "mean_difference": -0.0233, "mean_absolute_difference_as_percent_of_the_mean_size": 12.4, "mean_absolute_difference_in_changes_between_members_as_percent_of_their_mean_size": 8.1}}}, {"quantity": "Si 2p3/2 binding energy from the clean face's vacuum level, in eV", "methods_and_checks": ["Plane-wave PAW DFT in VASP 6.6.1, as the difference of total energies with and without a core hole, corrected on a surface for the hole's periodic images. Each functional takes the same structure, which r²SCAN+rVV10 in our DFT code relaxed, mostly from a learned potential's proposal. Each element's binding energies are tied to one measured line, so the functionals' agreement on their size shows little, and it's their changes between members that test them. The runs have a frozen core, and on our test molecules r²SCAN's 2p shifts of Al, Si, P and S were on average 6 to 7% larger than all-electron PySCF's, by up to 0.6 eV, and some metals' were off by as large a share or more. A small shift whose initial- and final-state parts nearly cancel can be off by a larger one. A member with unlike atoms of an element gives the sort that its note names. Unless the quantity names an element, that atom can be of another element from one member to the next, as the one that binds comes first. Outside metals each face has its own zero, its vacuum level, so a change of binding energy between faces includes that of their potentials, and spectra wouldn't show it as it stands. Members can differ in their site and coverage, and their own records have the known errors."], "members": [{"member": "hydroxylated α-Al₂O₃(0001), with 15.3 bridging OH per nm²", "note": "2p3/2 of Si in SiMe3(OMe) (which has no bond to the surface), bonded to O and 3 C; its sort is unchecked against measurements", "r²SCAN": 105.77, "HSE06": 105.79, "PBEsol": 105.72}, {"member": "hydroxylated monoclinic HfO₂(-111), with 2.3 terminal OH and 2.3 bridging OH per nm²", "note": "2p3/2 of Si in SiMe3(OMe), bonded to O and 3 C; its sort is unchecked against measurements", "r²SCAN": 106.56, "HSE06": 106.6, "PBEsol": 106.48}, {"member": "amorphous SiO₂ with 4.1 OH per nm²", "note": "2p3/2 of Si in SiMe3(OMe) (which has no bond to the surface), bonded to O and 3 C; its sort is unchecked against measurements", "r²SCAN": 106.12, "HSE06": 106.13, "PBEsol": 106.05}, {"member": "α-cristobalite SiO₂(101) with 4.9 single silanols per nm²", "note": "2p3/2 of Si in SiMe3(OMe) (which has no bond to the surface), bonded to O and 3 C; its sort is unchecked against measurements", "r²SCAN": 106.49, "HSE06": 106.51, "PBEsol": 106.44}], "agreement": {"margin": 0.1, "all methods": {"on_each_member's_sign": {"agree": 4, "disagree": 0}, "on_each_pair's_order": {"agree": 5, "disagree": 0, "too_close_to_tell": 1}}, "HSE06 against r²SCAN": {"on_each_member's_sign": {"agree": 4, "disagree": 0}, "on_each_pair's_order": {"agree": 5, "disagree": 0, "too_close_to_tell": 1}, "mean_difference": 0.0225, "mean_absolute_difference_as_percent_of_the_mean_size": 0.0, "mean_absolute_difference_in_changes_between_members_as_percent_of_their_mean_size": 3.3}, "PBEsol against r²SCAN": {"on_each_member's_sign": {"agree": 4, "disagree": 0}, "on_each_pair's_order": {"agree": 5, "disagree": 0, "too_close_to_tell": 1}, "mean_difference": -0.0625, "mean_absolute_difference_as_percent_of_the_mean_size": 0.1, "mean_absolute_difference_in_changes_between_members_as_percent_of_their_mean_size": 4.0}}}, {"quantity": "O 1s binding energy from the clean face's vacuum level, in eV", "methods_and_checks": ["Plane-wave PAW DFT in VASP 6.6.1, as the difference of total energies with and without a core hole, corrected on a surface for the hole's periodic images. Each functional takes the same structure, which r²SCAN+rVV10 in our DFT code relaxed, mostly from a learned potential's proposal. Each element's binding energies are tied to one measured line, so the functionals' agreement on their size shows little, and it's their changes between members that test them. The runs have a frozen core, and on our test molecules r²SCAN's 2p shifts of Al, Si, P and S were on average 6 to 7% larger than all-electron PySCF's, by up to 0.6 eV, and some metals' were off by as large a share or more. A small shift whose initial- and final-state parts nearly cancel can be off by a larger one. A member with unlike atoms of an element gives the sort that its note names. Unless the quantity names an element, that atom can be of another element from one member to the next, as the one that binds comes first. Outside metals each face has its own zero, its vacuum level, so a change of binding energy between faces includes that of their potentials, and spectra wouldn't show it as it stands. Members can differ in their site and coverage, and their own records have the known errors."], "members": [{"member": "hydroxylated α-Al₂O₃(0001), with 15.3 bridging OH per nm²", "note": "1s of O in SiMe3(OMe) (which has no bond to the surface), bonded to C and Si; its sort is unchecked against measurements", "r²SCAN": 537.01, "HSE06": 536.96, "PBEsol": 537.08}, {"member": "hydroxylated monoclinic HfO₂(-111), with 2.3 terminal OH and 2.3 bridging OH per nm²", "note": "1s of O in SiMe3(OMe), bonded to C and Si, and to Hf of the surface; its sort is unchecked against measurements", "r²SCAN": 538.13, "HSE06": 538.11, "PBEsol": 538.15}, {"member": "amorphous SiO₂ with 4.1 OH per nm²", "note": "1s of O in SiMe3(OMe) (which has no bond to the surface), bonded to C and Si; its sort is unchecked against measurements", "r²SCAN": 537.7, "HSE06": 537.65, "PBEsol": 537.74}, {"member": "α-cristobalite SiO₂(101) with 4.9 single silanols per nm²", "note": "1s of O in SiMe3(OMe) (which has no bond to the surface), bonded to C and Si; its sort is unchecked against measurements", "r²SCAN": 538.03, "HSE06": 537.99, "PBEsol": 538.1}], "agreement": {"margin": 0.1, "all methods": {"on_each_member's_sign": {"agree": 4, "disagree": 0}, "on_each_pair's_order": {"agree": 5, "disagree": 0, "too_close_to_tell": 1}}, "HSE06 against r²SCAN": {"on_each_member's_sign": {"agree": 4, "disagree": 0}, "on_each_pair's_order": {"agree": 5, "disagree": 0, "too_close_to_tell": 1}, "mean_difference": -0.04, "mean_absolute_difference_as_percent_of_the_mean_size": 0.0, "mean_absolute_difference_in_changes_between_members_as_percent_of_their_mean_size": 2.7}, "PBEsol against r²SCAN": {"on_each_member's_sign": {"agree": 4, "disagree": 0}, "on_each_pair's_order": {"agree": 5, "disagree": 0, "too_close_to_tell": 1}, "mean_difference": 0.05, "mean_absolute_difference_as_percent_of_the_mean_size": 0.0, "mean_absolute_difference_in_changes_between_members_as_percent_of_their_mean_size": 4.9}}}, {"quantity": "C 1s binding energy from the clean face's vacuum level, in eV", "methods_and_checks": ["Plane-wave PAW DFT in VASP 6.6.1, as the difference of total energies with and without a core hole, corrected on a surface for the hole's periodic images. Each functional takes the same structure, which r²SCAN+rVV10 in our DFT code relaxed, mostly from a learned potential's proposal. Each element's binding energies are tied to one measured line, so the functionals' agreement on their size shows little, and it's their changes between members that test them. The runs have a frozen core, and on our test molecules r²SCAN's 2p shifts of Al, Si, P and S were on average 6 to 7% larger than all-electron PySCF's, by up to 0.6 eV, and some metals' were off by as large a share or more. A small shift whose initial- and final-state parts nearly cancel can be off by a larger one. A member with unlike atoms of an element gives the sort that its note names. Unless the quantity names an element, that atom can be of another element from one member to the next, as the one that binds comes first. Outside metals each face has its own zero, its vacuum level, so a change of binding energy between faces includes that of their potentials, and spectra wouldn't show it as it stands. Members can differ in their site and coverage, and their own records have the known errors."], "members": [{"member": "hydroxylated α-Al₂O₃(0001), with 15.3 bridging OH per nm²", "note": "1s of C in SiMe3(OMe) (which has no bond to the surface), bonded to 3 H and O; its sort is unchecked against measurements", "r²SCAN": 291.17, "HSE06": 291.19, "PBEsol": 291.07}, {"member": "hydroxylated monoclinic HfO₂(-111), with 2.3 terminal OH and 2.3 bridging OH per nm²", "note": "1s of C in SiMe3(OMe), bonded to 3 H and Si; its sort is unchecked against measurements", "r²SCAN": 289.86, "HSE06": 289.9, "PBEsol": 289.87}, {"member": "amorphous SiO₂ with 4.1 OH per nm²", "note": "1s of C in SiMe3(OMe) (which has no bond to the surface), bonded to 3 H and Si; its sort is unchecked against measurements", "r²SCAN": 289.41, "HSE06": 289.43, "PBEsol": 289.43}, {"member": "α-cristobalite SiO₂(101) with 4.9 single silanols per nm²", "note": "1s of C in SiMe3(OMe) (which has no bond to the surface), bonded to 3 H and Si; its sort is unchecked against measurements", "r²SCAN": 289.78, "HSE06": 289.79, "PBEsol": 289.79}]}]}